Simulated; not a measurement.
{"material": "amorphous In₈₇Zn₁₃ oxide", "nominal_atomic_percent": {"In": 35.73, "O": 58.93, "Zn": 5.34}, "how_its_cells_were_made": "The learned potential PET-MAD-S 1.6 cooled 6 melts of about 101 atoms (starting temperature 3100 to 3400 K) at 69 to 76 K/ps, with its pressure corrected to DFT's, to 45% of their starting temperature, and then to 300 K in a few ps. VASP, in r²SCAN+rVV10 without spin, then relaxed each glass's atoms and volume at 0 K. Springs kept the hot anions from pairing. So fast a quench leaves more disorder than a real glass has, and the composition may really crystallise or unmix.", "cell": "Number 2 of 6. One cell's values scatter about the glass's.", "atoms_in_the_cell": {"In": 36, "O": 60, "Zn": 6}, "structure": {"method": "A learned potential's quench, last relaxed in r²SCAN+rVV10 by our DFT code.", "cubic_cell_side_angstrom": 11.138, "positions_angstrom": {"In": [[6.64, 4.18, 3.42], [3.86, 1.14, 11.1], [9.78, 7.44, 0.78], [1.29, 10.85, 8.4], [1.06, 10.09, 0.64], [10.23, 8.18, 7.85], [7.97, 5.72, 9.11], [8.99, 10.29, 2.05], [3.59, 0.51, 6.49], [0.43, 2.44, 5.88], [0.75, 1.98, 2.29], [5.47, 7.1, 4.26], [1.18, 5.19, 1.47], [6.89, 1.93, 0.6], [6.17, 10.36, 4.54], [2.5, 8.0, 6.57], [9.31, 4.08, 0.49], [8.61, 4.86, 6.06], [4.61, 6.18, 9.33], [1.01, 2.44, 10.24], [3.41, 2.98, 8.45], [0.27, 10.28, 5.27], [4.47, 8.79, 1.39], [6.21, 0.84, 8.3], [8.98, 8.07, 4.31], [4.04, 9.37, 9.25], [9.24, 0.19, 10.08], [5.68, 3.99, 6.48], [8.7, 10.87, 6.82], [1.22, 8.04, 3.12], [3.61, 2.36, 3.67], [2.4, 5.19, 5.17], [1.86, 7.35, 10.23], [8.98, 1.83, 3.82], [0.2, 5.13, 8.1], [4.05, 4.2, 0.82]], "O": [[4.93, 2.31, 1.64], [1.16, 6.2, 6.54], [4.92, 3.72, 4.5], [6.01, 10.0, 8.93], [0.76, 7.58, 1.02], [0.01, 6.92, 9.3], [3.07, 0.82, 8.8], [7.76, 0.06, 3.52], [7.85, 3.25, 4.86], [6.58, 5.71, 5.57], [0.79, 9.21, 7.22], [4.55, 10.41, 0.09], [10.18, 9.69, 0.32], [8.87, 6.64, 7.4], [3.66, 9.72, 7.17], [8.31, 6.12, 11.13], [10.23, 5.52, 1.75], [3.09, 2.98, 10.52], [3.94, 7.76, 10.79], [9.61, 9.16, 5.96], [9.22, 9.8, 8.62], [1.89, 9.52, 9.95], [8.67, 2.36, 10.64], [5.56, 5.12, 10.89], [10.25, 3.76, 6.82], [7.43, 4.1, 7.76], [1.46, 0.64, 6.43], [10.05, 0.84, 5.51], [6.72, 0.0, 6.37], [10.08, 0.95, 2.24], [4.26, 4.74, 7.83], [3.13, 7.4, 8.47], [7.87, 3.25, 2.0], [10.86, 3.12, 3.89], [2.01, 9.12, 4.77], [5.8, 5.88, 2.57], [3.69, 6.77, 5.25], [2.59, 3.73, 2.32], [1.34, 3.38, 8.38], [8.58, 8.23, 2.3], [4.87, 9.03, 3.45], [9.33, 6.08, 4.56], [11.07, 0.89, 9.4], [5.65, 1.81, 10.06], [6.38, 6.98, 8.59], [7.72, 11.08, 0.43], [1.26, 5.99, 3.5], [10.72, 9.32, 3.46], [4.87, 2.08, 7.15], [2.37, 3.19, 5.45], [4.41, 0.46, 4.54], [6.97, 8.37, 5.16], [1.72, 0.93, 0.6], [9.75, 4.48, 9.46], [2.47, 5.49, 11.06], [2.49, 9.39, 2.03], [0.2, 3.37, 0.75], [8.3, 1.17, 8.31], [6.41, 8.36, 0.81], [2.01, 0.96, 3.55]], "Zn": [[3.09, 10.39, 3.66], [6.56, 9.76, 10.71], [6.54, 6.48, 0.83], [8.91, 2.94, 8.59], [10.55, 5.01, 3.65], [6.97, 7.39, 6.84]]}}, "density": {"method": "The volume that VASP's r²SCAN+rVV10 gave after the learned potential's quench.", "known_error": "It was 4% from the measured density (root mean square) in 45 oxide glasses and dense films.", "g_per_cm3": 6.59}, "thermal_conductivity": {"method": "Calculated by the harmonic theory of Allen and Feldman, in r²SCAN+rVV10 without spin, by our plane-wave PAW DFT code. That relaxed the cell's atoms again at its volume, to 0.003 eV/Å, and found its force constants by perturbation theory, at 500 eV and Γ. They were interpolated to 4×4×4 wavevectors. The long-ranged forces of the Born charges are left out in this cell, where the filled and empty levels at that k-point, which may be a defect's, lie within 0.5 eV, and the levels there are smeared by 0.05 eV. A mode's diffusivity sums its couplings to the others by the heat flux, and we gave that sum's delta function a Gaussian's standard deviation of 0.93 meV, which is four spacings of the lower half of the modes. The modes have Bose–Einstein statistics, and the structure is frozen at every temperature. Anharmonicity, the long free paths of sound waves, any electrons' heat and a film's interfaces are left out.", "known_error": "It usually reads low, and it failed its check on films. For about 55 bulk oxide glasses at room temperature, it gave a median 0.8 of the measured value, and 0.65 to 1.1 for eight in ten. About a quarter of those were measured as diffusivities, which we multiplied by our own heat capacities. For 19 oxide and nitride films the median was 0.8 too, but that range was 0.5 to 1.6, and it predicted the changes between one laboratory's films no better than assuming none. In–Zn and In–Ga–Zn oxides read 0.45 to 0.75, and no oxide of Hf or Zr could be checked. Other temperatures are nearly unchecked, and the cold values can be much lower still, as Si₃N₄'s was at 100 K.", "at_300_k_w_per_m_k": 0.733, "along_x_y_and_z_at_300_k_w_per_m_k": [0.728, 0.762, 0.71], "by_temperature_w_per_m_k": {"100 K": 0.433, "150 K": 0.556, "200 K": 0.639, "250 K": 0.695, "300 K": 0.733, "400 K": 0.778, "500 K": 0.802, "600 K": 0.816}}, "run_times": ["r²SCAN+rVV10 relaxation, perturbation theory and Allen–Feldman sums in our DFT code (102 atoms): 473 s on 16 vCPUs (AMD EPYC)."]}